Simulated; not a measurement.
{"formula": "ZnSiAsP", "space_group": "I2_12_12_1", "property": "point defect", "of": {"defect": "C on As's site"}, "method": {"name": "DD-RSH-CAM supercell at one k-point, with the atoms held where r²SCAN left them after a search in PBEsol, and corrected for its size", "program": "VASP 6.6.1, with our DFT code for the band gap and the permittivities, and pydefect 0.10.1 for the correction", "known_error": "Four deep acceptors' levels were 0.4 to 1.2 eV deeper than measured."}, "notes": ["Charges from +1 to −1 were calculated, in a supercell of 48 atoms whose images lie 10.2 Å apart. There, at one mean-value k-point, away from Γ, VASP relaxed eight defect structures with PBEsol, and then, with r²SCAN, the best at each charge that the defect held. A relaxation stops, often at its first step in the second functional, once it is predicted to gain under 4 meV more in the first or 8 meV in the second, and that gain is counted. One that runs out of steps may have up to 50 meV left. The size correction (after Kumagai and Oba) uses a static permittivity of 11.9.", "Only the nearest neighbours are listed, so longer bonds may be left out.", "A shallow level's depth isn't the hybrid's own, since the model takes its mass and permittivity from the study in r²SCAN.", "The remaining notes are on the crystal's structure and ground state.", "The gap in r²SCAN is typically 20 to 30% too narrow, by our tests."], "caution": "Some of these results are doubtful; see the notes after them.", "values": {"host_band_gap_eV": 1.85, "stable_charges": [0, -1], "transition_levels": [{"charges": "0/-1", "above_valence_band_eV": 0.04, "below_conduction_band_eV": 1.81, "kind": "shallow acceptor"}]}, "structure": {"cell": {"a": 5.471, "b": 5.509, "c": 10.694}, "sites": [["Zn", "4c", 0, 0.25, 0.1175], ["Si", "4c", 0, 0.25, 0.6213], ["As", "4a", 0.26, 0, 0.25], ["P", "4b", 0.25, 0.5197, 0]], "relaxed_in": "r²SCAN", "starting_structure": "a calculated one from the Materials Project"}, "ground_state": {"method": "r²SCAN", "program": "our DFT code", "energy_above_hull_meV_per_atom": 8, "magnetic_order": "none"}, "notes_on_the_results": {"notes": ["VASP then ran DD-RSH-CAM on two of the defect's structures and on the perfect cell, with the atoms held. Those are the states that were stable in r²SCAN or might become so, and the hybrid hasn't tested any other charge. The valence-band top is the perfect cell's highest level, moved by r²SCAN's step from its k-point to the true top, and the gap of 1.9 eV is DD-RSH-CAM's by our DFT code. DD-RSH-CAM's share of exact exchange falls from 100% at short range to 10% at long range, which is the inverse of the crystal's electronic permittivity, and is half way between at 0.4 Å.", "As the Fermi level rises through the gap, the defect's charge goes from 0 to −1. (0/−1) is shallow: no deeper state of its hole was found, and a hydrogen-like model with a calculated band mass of 0.41 free-electron masses binds it by roughly 0.039 eV. No positive state was found to be stable in the gap.", "Counting from the valence-band top, the study from r²SCAN's energies, in HSE06's gap of 1.8 eV, has (0/−1) shallow, about 0.039 eV from the valence-band top by a hydrogen-like model.", "At a charge of −1, it has 2 Si at 1.87 Å and 2 Zn at 2.09 Å, where As had 2 Si at 2.35 Å and 2 Zn at 2.44 Å.", "In DD-RSH-CAM some of the charge is in a band at a charge of 0, so that state is left out.", "These further numbers aren't settled. A state at a charge of 0 isn't counted, since some of the charge is in a band. If it is counted, then by DD-RSH-CAM's own states, at 0 and −1, (0/−1) lies 0.21 eV above the valence-band top. The energy of so spread a hole depends on the cell. At its one k-point, the perfect crystal's highest filled level lies 0.15 eV below the valence-band top, and the hole gains up to 0.19 eV by exchange with itself."]}, "run_times": {"this_property": ["Our DFT code, r²SCAN DFPT permittivity and Born charges with their ground state (8 atoms, 128 k-points, 432-point k-mesh for the density and further k-points of its own for the field's response): 26 s on 16 vCPUs (AMD EPYC).", "Our DFT code, RPA@r²SCAN dielectric matrix at one q-point with its ground state (8 atoms, 4 k-points, 672 empty bands, 150 eV screening cutoff): 10 s on 16 vCPUs (AMD EPYC).", "Our DFT code, DD-RSH-CAM single point (8 atoms, 5×5×5 k-mesh): 56 s on 16 vCPUs (AMD EPYC).", "Our DFT code, DD-RSH-CAM's screened stand-in single point with band energies (8 atoms, 5×5×5 k-mesh, bands at 3 k-points): 1.7 min on 16 vCPUs (AMD EPYC).", "Our DFT code, r²SCAN single point (8 atoms, 72 k-points): 11 s on 4 vCPUs (Intel Xeon Platinum 8259CL).", "Our DFT code, HSE06 single point with band energies (8 atoms, 5×5×5 k-mesh, bands at 3 k-points): 69 s on 16 vCPUs (AMD EPYC).", "Our DFT code, r²SCAN single point with band energies (8 atoms, 128 k-points, bands at 4 k-points): 10 s on 4 vCPUs (AMD EPYC).", "Our DFT code, r²SCAN DFPT Γ-point phonons, permittivity and Born charges with their ground state (8 atoms, 128 k-points, 432-point k-mesh for the density and further k-points of its own for the field's response): 43 s on 16 vCPUs (AMD EPYC).", "pydefect, finite-size charge corrections, 8 runs: 2 to 4 s each on 4 vCPUs, summing to 18 s.", "Its runs, timed or not, include those on the perfect crystal, and the semilocal search for the defect's structures."]}}